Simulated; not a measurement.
{"formula": "KCOF3", "space_group": "P2_1/c", "property": "effective masses", "method": {"name": "r²SCAN without spin–orbit coupling or phonons, as the bare bands' conductivity masses, averaged over each edge's carriers at 300 K", "program": "The DFT code and BoltzTraP2 26.3.1", "known_error": "We have no test on bands as narrow as its holes', whose masses depend strongly on the functional, and whose real carriers often hop as small polarons, while in our tests the electrons' masses of 12 semiconductors were 8% off HSE06's."}, "notes": ["A carrier's mass is the harmonic mean over directions.", "The distance to the next band is the least at one k-point, among the states within 0.1 eV of the edge.", "A density-of-states mass gives the effective density of states at 300 K, and can lie under the conductivity mass where a band isn't parabolic.", "Values are capped at 50 mₑ. A heavier mass is only rough, and the interpolation's noise can make it far too light.", "Coordinates of k are in the reciprocal axes of the conventional cell.", "The remaining notes are on the crystal's structure and ground state.", "The gap of a halide in r²SCAN is typically 25 to 35% too narrow, by our tests."], "values": {"electron_mass_mₑ": 0.61, "electron_masses_by_direction_mₑ": {"at 6° from the normal to the ab plane": 0.58, "along b": 0.6, "at 6° from a": 0.64}, "electron_density_of_states_mass_mₑ": 0.6, "effective_density_of_conduction_states_at_300_K_per_cm3": 1.2e+19, "conduction_bottom_at": "Γ", "distance_to_the_next_conduction_band_eV": 1.82, "hole_mass_mₑ": "over 50", "hole_masses_by_direction_mₑ": {"at 2° from the normal to the bc plane": 28, "along b": "over 50", "at 2° from c": "over 50"}, "hole_density_of_states_mass_mₑ": 38, "effective_density_of_valence_states_at_300_K_per_cm3": 5.9e+21, "valence_top_at": "zone-boundary point k = (0, 0.5, 0.5)", "distance_to_the_next_valence_band_eV": 0.0}, "structure": {"cell": {"a": 5.53, "b": 7.068, "c": 8.42, "beta": 91.02}, "sites": [["K", "4e", 0.228, 0.1548, 0.1738], ["C", "4e", 0.2379, 0.6979, 0.0765], ["O", "4e", 0.0558, 0.705, 0.5892], ["F", "4e", 0.277, 0.5586, 0.1948], ["F", "4e", 0.2629, 0.5955, 0.9358], ["F", "4e", 0.463, 0.7005, 0.5848]], "relaxed_in": "r²SCAN", "starting_structure": "a calculated one from the Materials Project"}, "ground_state": {"method": "r²SCAN", "program": "dft", "energy_above_hull_meV_per_atom": 7, "magnetic_order": "none"}, "notes_on_the_results": {"notes": ["The valence band comes within 0.02 eV of its top at Γ too.", "Holes, whose edge lies at the zone-boundary point k = (0, 0.5, 0.5): 28.1 mₑ at 2° from the normal to the bc plane, 56 along b and 350 at 2° from c, with a harmonic mean of 53. Their band comes within 0.02 eV of that edge at Γ, where the gap counts as direct. Their density-of-states mass, with all bands and valleys, is 38.2 mₑ. Two bands meet at the edge, to within 5 meV."]}, "run_times": {"this_property": ["r²SCAN single point with band energies, 5 runs (24 atoms, 36 k-points): from 5 s (bands at 57 k-points) to 20 s (bands at 142 k-points) on 16 vCPUs, summing to 69 s.", "BoltzTraP2, band interpolation and Boltzmann transport (24 atoms, 9 bands, 356 irreducible k-points): 4 s on 4 vCPUs (AMD EPYC).", "Together these used 19 vCPU-minutes."]}}